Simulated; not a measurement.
{"formula": "Sc3MgIr4", "space_group": "R-3m", "property": "orbital make-up of the electronic states", "method": {"name": "r²SCAN, with Löwdin's projections of the states", "program": "our DFT code", "known_error": "In our tests on 61 crystals, our DFT code and VASP agreed within 0.05 eV on a centre and 1 point on a share nine times in ten, but another choice of orbitals often changes a share by 10 to 60% of itself, and typically moves a centre by 0.1 eV, or by 0.3 for an early metal's d and 0.7 for a metal's p."}, "notes": ["Our DFT code projects the states on free atoms' orbitals, made orthogonal by Löwdin's method, and our own script averages over energy, so counts and shares are approximate.", "A shell's centre is the mean energy of the middle 80% of its filled states, over all its element's atoms, and its marks are the means around their 10% and 90% points. Its count includes its share of the bonds, so a formally empty shell has one too.", "Energies are from the Fermi level, and states are counted down to −12 eV, or −17 for Sc 3d. A shell may have gaps between its marks, so its centre is a mean and needn't be a level. Weight in a distant band can pull a mark far out, and the centre too.", "Densities of states are of both spins, and are converged to about 5%, except beside narrow peaks and in dips. Those at the Fermi level are averaged over about 0.1 eV, so beside a steep edge they take in its tail.", "The rest of the states lies in shells that aren't named, such as most elements' outer s, or in no orbital, as between the atoms. Most metals' empty p shells aren't projected on, so their neighbours' counts and shares take in part of that weight.", "The d shell of Sc is wide enough to take in part of the neighbours' states, so its weight in the filled states and at the Fermi level can be too high.", "These states are calculated without spin–orbit coupling, which would split Ir 5d."], "values": {"filled_shells": {"Sc 3d": {"electrons_per_atom": 1.9, "centre_eV": -2.7, "lower_mark_eV": -4.6, "upper_mark_eV": -0.7}, "Ir 5d": {"electrons_per_atom": 8.2, "centre_eV": -2.63, "lower_mark_eV": -4.2, "upper_mark_eV": -1.3}}, "states_at_the_fermi_level_per_eV_per_atom": 0.36, "mean_states_per_eV_per_atom_in_ranges_from_the_fermi_level": {"−1.5 to 0 eV": 0.62, "−0.3 to 0 eV": 0.36, "0 to 0.3 eV": 0.3, "0 to 1.5 eV": 0.35}, "shares_at_the_fermi_level_percent": {"Sc 3d": 38, "Ir 5d": 27, "the rest": 35}, "states_at_the_fermi_level_per_eV_per_atom_of_its_element": {"Sc 3d": 0.37, "Ir 5d": 0.2}}, "structure": {"cell": {"a": 4.502, "c": 22.006}, "sites": [["Sc", "3a", 0, 0, 0], ["Sc", "6c", 0, 0, 0.2471], ["Mg", "3b", 0, 0, 0.5], ["Ir", "6c", 0, 0, 0.1243], ["Ir", "6c", 0, 0, 0.3746]], "relaxed_in": "r²SCAN", "starting_structure": "a calculated one from the Alexandria database"}, "ground_state": {"method": "r²SCAN", "program": "our DFT code", "energy_above_hull_meV_per_atom": 0, "magnetic_order": "none"}, "notes_on_the_results": {"notes": ["Within 1.5 eV of the Fermi level the density of states, per eV and atom and averaged over about 0.1 eV, is highest (1.34) at the lower end of that range. Within 1.5 eV of the Fermi level it is lowest (0.071) at +0.55 eV."]}, "run_times": {"this_property": ["Our DFT code, r²SCAN single point with density of states (8 atoms, 9×9×9 k-mesh, 17×17×17 k-mesh for the density of states): 24 s on 16 vCPUs (AMD EPYC)."]}}